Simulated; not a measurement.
{"formula": "Ag2Ga2Se3S", "space_group": "C2", "property": "surface energy and band edges", "of": {"face": "(1 1 0)", "terminations": ["S, with Ga at 0.38 Å beneath it as cut", "Ag, with Se at 0.63 Å beneath it as cut"]}, "method": {"name": "r²SCAN on a slab, with HSE06 for the band edges that are marked so", "program": "dft", "known_error": "In our tests on ten faces, ionisation energies were on average 0.4 eV off in HSE06 and 0.8 in r²SCAN, and up to 1.1 and 1.7 too low (MgO), and seven faces' affinities 0.3 and 0.4 eV off on average, and up to 0.9 and 1.2; the surface energy is untested."}, "notes": ["The cut breaks 5.5 Ag–S (2.52 Å), 2.7 Ag–Se (2.71 Å) and 2.7 Ga–Se (2.41 Å) bonds per nm², for the two new faces together.", "The slab's two sides differ, so its energy and stress are their means, and any pair of numbers is in the order of the terminations.", "The slab is bare and stoichiometric. A learned potential (PET-OMat) chose its cut and starting positions, from which r²SCAN relaxed it, with its middle held. A reconstruction may have been missed.", "The remaining notes are on the crystal's structure and ground state.", "r²SCAN puts Cu's and Ag's filled d levels too high, so such a compound's gap is typically 0.6 to 1.1 eV too narrow, and can close."], "caution": "Some of these results are doubtful; see the notes after them.", "values": {"mean_surface_energy_J_per_m2": 0.39, "ionisation_energy_eV": [5.9, 5.51], "electron_affinity_eV": [4.83, 4.44], "ionisation_energy_hse06_eV": [6.29, 5.85], "electron_affinity_hse06_eV": [4.65, 4.21], "mean_tensile_surface_stress_averaged_over_directions_N_per_m": -0.1, "outer_atoms_move_out_from_slab_middle_A": [{"S": -0.08}, {"Ag": -0.77}]}, "structure": {"cell": {"a": 12.29, "b": 6.011, "c": 5.883, "beta": 118.43}, "sites": [["Ag", "4c", 0.1139, 0, 0.8276], ["Ga", "4c", 0.1246, 0.4961, 0.3764], ["Se", "2a", 0, 0.7206, 0], ["Se", "4c", 0.2429, 0.2359, 0.2699], ["S", "2b", 0, 0.3002, 0.5]], "relaxed_in": "r²SCAN", "starting_structure": "a calculated one from the Materials Project", "slab": {"atoms": 32, "thickness_A": 21.0, "surface_cell": {"a": 5.88, "b": 6.84, "gamma": 115.3}}}, "ground_state": {"method": "r²SCAN", "program": "dft", "energy_above_hull_meV_per_atom": 2, "magnetic_order": "none"}, "notes_on_the_results": {"notes": ["Relaxing moves Ag atoms by up to 1.1 Å, so the values are of a face that has rearranged, and may no longer end as it was cut.", "Another cut of this face gives 0.37 J/m², as the mean of its two sides."]}, "run_times": {"this_property": ["The learned potential PET-OMat, first guess at the structure, which DFT may not use (8 atoms): 14 s on 4 vCPUs (AMD EPYC).", "The learned potential PET-OMat, screening and relaxations of candidate slabs, 3 runs (at most 128 atoms): from 44 s (1 face) to 6.5 min (15 faces) on 16 vCPUs (AMD EPYC), summing to 8.1 min.", "r²SCAN single point, 12 runs (12 k-points, cell with vacuum): from 18 s (24 atoms) to 29 s (32 atoms) on 16 vCPUs (AMD EPYC), summing to 4.5 min.", "r²SCAN single point, 7 runs: from 13 s (8 atoms, 60 k-points) to 38 s (24 atoms, 6 k-points, cell with vacuum) on 4 vCPUs (AMD EPYC), summing to 2.7 min.", "r²SCAN relaxation in a fixed cell, 8 runs (9 k-points, cell with vacuum): from 26 s (32 atoms, 6 steps) to 49 s (32 atoms, 5 steps) on 16 vCPUs (AMD EPYC), summing to 4.5 min.", "r²SCAN single point with band energies, 4 runs (32 atoms, 12 k-points, cell with vacuum): from 57 s to 77 s (both of those: bands at 29 k-points) on 16 vCPUs (AMD EPYC), summing to 4.1 min.", "r²SCAN single point with band energies, 2 runs (8 atoms, bands at 1 k-point): 10 s (42 k-points) and 11 s (75 k-points) on 4 vCPUs (AMD EPYC).", "HSE06 single point with band energies (8 atoms, 75 k-points, bands at 1 k-point): 34 s on 16 vCPUs (AMD EPYC).", "HSE06 single point, 4 runs (24 atoms, cell with vacuum): from 5.2 min (4 k-points) to 7.1 min (6 k-points) on 16 vCPUs (AMD EPYC), summing to 25 min.", "Together these used 13 vCPU-hours.", "These runs were for 4 cuts of its faces together."]}}